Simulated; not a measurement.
{"formula": "ZrPd9Cu2", "space_group": "P4/mmm", "property": "relaxed structure and formation energy", "method": {"name": "r²SCAN", "program": "dft", "known_error": "On alloys and other crystals with few anions or none in our tests, it missed measured formation enthalpies by 0.05 eV per atom and volumes by 1.5% on average. Its competing phases and elements may have used any of our builds. Put on one zero, their energies agreed within 0.13 meV per atom in nine of ten, but about one magnetic run in fifty ended in another state."}, "notes": ["A learned potential took the relaxation's first steps, and DFT finished it. No distortion of lower symmetry was looked for, except any that an order of spins or orbitals brings, so the crystal may be unstable against one.", "The hull is built from a list of measured and predicted phases of these elements, in the same method. Most of those were relaxed by a learned potential and then loosely by DFT, which in a few left the potential's cell as it was.", "In our tests the cohesive energies of 22 transition metals missed by 0.4 eV per atom on average, and a compound carries its elements' errors in proportion.", "The states at the Fermi level are averaged over about 0.1 eV.", "A label such as Pd1 counts that element's sites, in the structure's order.", "The formation energy is relative to ω-Zr (lower in r²SCAN than its usual form), fcc Pd (ferromagnetic in r²SCAN, unlike the real metal; the moments lower that metal by about 10 meV per Pd atom) and fcc Cu.", "Our list of phases has no other structure of this formula, so none was compared."], "values": {"formation_energy_eV_per_atom": -0.324, "energy_above_hull_meV_per_atom": 39, "cohesive_energy_eV_per_atom": 4.52, "band_gap_eV": 0.0, "states_at_fermi_level_per_eV_per_atom": 0.82, "unenhanced_sommerfeld_coefficient_mJ_per_K2_per_mol_of_atoms": 1.93, "density_g_per_cm3": 10.98, "volume_Å3_per_atom": 14.83, "magnetic_order": "none", "dimensions_of_bonding": 3, "is_polar": false, "nearest_neighbours_Å": {"Pd–Cu": 2.68, "Pd–Pd": 2.72, "Zr–Pd": 2.78}, "neighbours": {"Zr": "12 Pd (4 at 2.78 and 8 at 2.80 Å) [cuboctahedron]", "Pd1": "4 Zr at 2.78 Å and 8 Pd at 2.80 Å [cuboctahedron]", "Pd2": "4 Cu at 2.68 Å and 8 Pd (4 at 2.72 and 4 at 2.78 Å) [cuboctahedron]", "Pd3": "8 Pd at 2.72 Å and 4 Cu at 2.78 Å [cuboctahedron]", "Pd4": "8 Pd (2 at 2.72, 4 at 2.78 and 2 at 2.80 Å), 2 Cu at 2.76 Å and 2 Zr at 2.80 Å [cuboctahedron]", "Cu": "12 Pd (4 at 2.68, 4 at 2.76 and 4 at 2.78 Å) [cuboctahedron]"}, "shortest_distances_of_other_pairs_Å": {"Cu–Cu": 3.65, "Zr–Cu": 3.93, "Zr–Zr": 3.93}, "lowest_mixture_of_other_formulas": [{"formula": "ZrPd8", "space_group": "I4/mmm", "share_of_atoms": 0.5, "formation_energy_eV_per_atom": -0.439, "structure_is_by_analogy": true}, {"formula": "PdCu", "space_group": "Pm-3m", "share_of_atoms": 0.333, "formation_energy_eV_per_atom": -0.124, "structure_is_from": "the Materials Project"}, {"formula": "ZrPd5", "space_group": "Cmmm", "share_of_atoms": 0.167, "formation_energy_eV_per_atom": -0.617, "structure_is_by_analogy": true}], "energy_above_that_mixture_meV_per_atom": 39}, "structure": {"cell": {"a": 3.932, "c": 11.508}, "sites": [["Zr", "1a", 0, 0, 0], ["Pd", "1c", 0.5, 0.5, 0], ["Pd", "2e", 0, 0.5, 0.5], ["Pd", "2h", 0.5, 0.5, 0.3368], ["Pd", "4i", 0, 0.5, 0.1735], ["Cu", "2g", 0, 0, 0.3413]], "relaxed_in": "r²SCAN", "before_relaxation": {"source": "a calculated one from the Alexandria database", "space_group": "P4/mmm", "cell": {"a": 3.965, "c": 11.71}, "sites": [["Zr", "1a", 0, 0, 0], ["Pd", "1c", 0.5, 0.5, 0], ["Pd", "2e", 0, 0.5, 0.5], ["Pd", "2h", 0.5, 0.5, 0.3365], ["Pd", "4i", 0, 0.5, 0.1729], ["Cu", "2g", 0, 0, 0.3408]]}}, "notes_on_the_results": {"notes": ["No lower state came from starting with parallel or opposed spins."]}, "run_times": {"relaxation_and_ground_state": ["The learned potential PET-MAD, first guess at the structure, which DFT may not use (12 atoms): 9 s on 4 vCPUs (AMD EPYC).", "r²SCAN single point, 9 runs (12 atoms): from 6 s (196 k-points, light settings) to 34 s (243 k-points, spin-polarised, light settings) on 4 vCPUs, summing to 3.1 min.", "r²SCAN single point, 4 runs (spin-polarised, light settings): from 7 s (12 atoms, 243 k-points) to 39 s (24 atoms, 100 k-points) on 16 vCPUs, summing to 89 s.", "r²SCAN relaxation (12 atoms, 200 k-points, 5 steps): 10 s on 16 vCPUs (Intel Xeon).", "r²SCAN single point with band energies (12 atoms, 256 k-points, bands at 126 k-points): 16 s on 16 vCPUs (Intel Xeon).", "Together these used 44 vCPU-minutes."]}}